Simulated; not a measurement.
{"formula": "FrSbO(OH)4", "space_group": "P-1", "property": "refractive index and optical absorption", "method": {"name": "r²SCAN by independent particles, moved to HSE06's gap, without excitons, local fields, phonons or spin–orbit coupling", "program": "dft", "known_error": "In our tests on 54 crystals with direct gaps over 1.2 eV, it missed the refractive index measured below the gap by 3% on average, while Abbe numbers were about a quarter too high, and absorption near the edge was often only half the measured."}, "notes": ["If p, d or f levels of Sb form a band edge, spin–orbit coupling mixes them, which can brighten a weak or forbidden transition, though not one that parity forbids, and can shrink the spread between polarisations.", "The remaining notes are on the crystal's structure and ground state.", "Nearly all the compounds of Fr from which the hull is built are copies of like elements' compounds, so a missing competing phase is likelier than usual.", "The gap in r²SCAN is typically 20 to 30% too narrow, by our tests."], "structure": {"cell": {"a": 6.631, "b": 6.649, "c": 7.553, "alpha": 88.82, "beta": 109.73, "gamma": 113.04}, "sites": [["Fr", "2i", 0.1661, 0.0062, 0.2897], ["Sb", "2i", 0.4579, 0.6271, 0.139], ["O", "2i", 0.2196, 0.5472, 0.261], ["O", "2i", 0.2511, 0.7261, 0.9303], ["O", "2i", 0.3196, 0.3259, 0.9973], ["O", "2i", 0.3382, 0.4614, 0.6363], ["O", "2i", 0.3757, 0.0698, 0.7296], ["H", "2i", 0.0873, 0.6189, 0.8749], ["H", "2i", 0.2836, 0.5514, 0.6909], ["H", "2i", 0.2785, 0.5162, 0.3917], ["H", "2i", 0.3465, 0.9579, 0.8159]], "relaxed_in": "r²SCAN", "starting_structure": "a guess, made by putting other elements into another crystal's structure, with its cell estimated from like compounds, by learned potentials and a fit to DFT's volumes"}, "values": {"refractive_index_at_long_wavelengths": 1.64, "electronic_permittivity": 2.7, "refractive_index_at_589_nm": 1.66, "refractive_index_at_589_nm_by_polarisation": {"at 19° from a": 1.65, "nearly perpendicular to the ac plane": 1.66, "at 9° from c": 1.67}, "birefringence_at_long_wavelengths": 0.019, "birefringence_at_589_nm": 0.02, "abbe_number": 57, "onset_of_direct_absorption_at_1_per_μm_eV": 5.62, "onset_above_band_gap_eV": 0.38, "onset_of_direct_absorption_at_10_per_μm_eV": 6.39, "direct_absorption_at_589_nm_per_μm": 0, "efficiency_of_an_ideal_solar_cell_0.5_μm_thick_by_direct_absorption_percent": 0.0}, "ground_state": {"method": "r²SCAN", "program": "dft", "energy_above_hull_meV_per_atom": 0, "magnetic_order": "none"}, "notes_on_the_results": {"notes": ["Every transition is moved up by 1.16 eV, which makes the least direct gap 5.33 eV, as in HSE06. The band gap in HSE06 is 5.25 eV, and without phonons nothing is absorbed between the two.", "The transition across r²SCAN's least direct gap, at Γ, is forbidden or nearly so: its Kane energy 2|p|²/m is under 0.01 eV. The first transition at that point whose mean Kane energy is 1 eV or more lies 0.65 eV higher.", "Some polarisation reaches 1 per μm at 5.50 eV, and at 6.05 eV all of them do, a spread of 0.55 eV. The first polarisation lies at 38° from b and the last at 33° from c, 81° apart.", "Up to 12 eV, the mean ε₂, smoothed by 0.1 eV, has peaks of 1.0 at 7.3 eV, 1.1 at 8.5 eV and 2.7 at 10.6 eV.", "Spin–orbit coupling, which is left out, narrows the band gap by 0.06 eV, but hardly changes the least direct one.", "The onsets share the error of HSE06's gap. In our tests on crystals other than halides to which it gave 4 to 6 eV, HSE06 missed 14 measured band gaps by 0.4 eV on average, nearly always too narrow, and 28 edges of absorption by as much, either way."]}, "run_times": {"this_property": ["HSE06 single point with band energies (22 atoms, 3×3×3 k-mesh, bands at 8 k-points): 21 s on 16 vCPUs (AMD EPYC).", "r²SCAN single point with independent-particle optics, 2 runs (22 atoms, 80 k-points): 13 s (1 k-point for the optics, 38 empty bands) and 3.8 min (63 empty bands, k·p interpolation between the k-points) on 16 vCPUs (AMD EPYC).", "Together these used 70 vCPU-minutes."]}}